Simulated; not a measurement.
{"step": "Al(CH3CH(CH2)CH3)3* → Al(CH3CH(CH2)CH3)2* + CH3CH(CH2)CH3*", "covered_by": "iPr-dad*, 2 in the cell, or 1.2 a nm²", "abbreviations": {"CH3CH(CH2)CH3": "isobutyl, C4H9", "iPr-dad": "1,4-diisopropyl-1,4-diazabutadiene, C8H16N2"}, "face": "NiAl(110)", "about": "Part of a network of reactions for the thermal atomic layer deposition of NiAl on itself. The slab was cut from the crystal at rev-vdW-DF2's lattice (a = 2.881 Å), and is 6.2 Å thick, with its lowest 50% of atoms held and Al and Ni outermost. In rev-vdW-DF2 it had the lowest surface energy of 8 endings of 5 low-index faces that aren't polar, each in its smallest cell, at chemical potentials midway between those of the film's equilibria with its two neighbouring solids. In rev-vdW-DF2's tests of this slab with Cl, CO and an adatom, a finer k-mesh than the energies' moved an energy of adsorption by up to 0.02 eV (1.2%), a wider cell (where the site was the same) by 0.01 eV (1.1%), and more held layers by 0.04 eV (2.9%), where the percentages are of those energies' mean size.", "method": "Plane-wave PAW DFT in our DFT code. rev-vdW-DF2 made the structures and vibrations, from starts that learned potentials proposed, and r²SCAN+rVV10, optB88-vdW and RPBE are single points on those structures. optB88-vdW is close kin to rev-vdW-DF2, so their agreement shows little. RPBE has no dispersion, so it binds large fragments too weakly, to the slab and to each other. A star marks what is adsorbed. Energies are electronic, with no zero-point energy unless they say so. PET-MAD ran with D3 dispersion. The slab is Al56Ni56, with its lowest 56 atoms held, in a cell of 1.64 nm² by 25 Å, with a dipole correction. Its k-mesh is 2×2 shifted for structures and 3×3 for energies, which are extrapolated from a Gaussian smearing of 0.2 eV. Each energy had a search for lower electronic states. rev-vdW-DF2's also tested for a magnet, and the other methods have spin only where it found one. In a bond or a structure the slab's atoms are marked (s) and the layer's (l), and z is from the slab's highest atom under the layer alone. Atoms count as bonded within 1.22 times the sum of their covalent radii plus 0.1 Å, and hollows of different stacking aren't told apart. Wavenumbers are with the slab held still, so by the reduced mass the stretch of a bond to one of its atoms is too low, by up to about half where that atom is much the lighter. The layer is held still too, so the stretch of a heavy atom's bond to one of its light atoms can be several times too low. The layer's copies are spectators, and whatever the equation names is added to them. Every structure has that same count, which stay whole on the slab but are arranged anew, and its energy is taken against the layer alone, as its own search arranged it, which needn't be the lowest way. What is added can squeeze the spectators into the rest of a small cell, which can cost more than on a wide face at this coverage. Only a metal atom that is added, bare or in a complex, may bond to spectators, and not if one of its ligands is their like. Any other bond to one counts as another species, and so as another step. Whether such a layer would form, or last at a process's temperature, isn't tested here. Each reactant and product is at its lowest found, in a cell of its own with the whole layer. But Al(CH3CH(CH2)CH3)3* was sought by landing the free molecule, so a lower form may lie behind a barrier. A path may pass through such a form, and the values still count from the given one.", "the_layer_alone_in_rev-vdW-DF2": {"copies_by_their_bonds": {"C to 1 Ni; N to 1 Al; N to 1 Al and 1 Ni": 2}}, "search": "The learned potential PET-MAD began 18 scans and 40 guesses with the bonds half made, tried tops in 80 further arrangements of the spectators, and refined the lowest. DFT tried 3 of its lowest paths, and a lower one may exist. Moves between sites, of the spectators too, are taken to be faster than the step.", "known_errors": ["Against 15 barriers of small molecules on Ru, Rh, Ir and NiAl, derived from measurements (three are those of functionals that match molecular beams, one of them RPBE), the mean absolute error was 0.41 eV (46% of the mean size) in rev-vdW-DF2, 0.50 (55%) in r²SCAN+rVV10, 0.35 (39%) in optB88-vdW and 0.16 (18%) in RPBE. On average rev-vdW-DF2 put the 7 from the gas 0.56 eV (77%) too low, the 5 splittings on the surface 0.29 eV (31%) too low and the 3 recombinations 0.28 eV (22%) too high. In rev-vdW-DF2, 29 differences between them of over 0.2 eV (0.87 on average) were 58% off, and 86% had the right sign. So rev-vdW-DF2 missed our pass mark (0.2 eV and 25%, with differences under 50% off and 85% right in sign). RPBE met it. Trends between faces are barely tested. No measured case had a halogen, a precursor or a large ligand, or was on Mo or a silicide.", "In all 26 whole reactions that were checked against tabulated enthalpies (of metal halides, carbonyls and RuO₄), all four methods put the way from the gaseous precursor to the film too far uphill, by a mean 1.6 to 1.9 eV a molecule (47% to 57% of the mean size). Their spread doesn't show this error, and how it's shared among the steps is unknown.", "That check is of clean faces. Among spectators only two values were checked, water's binding among O on Ru and CO's barrier to burning among O on Rh (with 0.44 of a layer, against the measured 0.5), and the mean absolute error was 0.18 eV (20% of the mean size) in rev-vdW-DF2, 0.33 (37%) in r²SCAN+rVV10, 0.18 (21%) in optB88-vdW and 0.27 (30%) in RPBE. These are too few for a pass.", "A lower arrangement may exist. A fragment that is no step's reactant has seldom had such a start.", "Of 161 random states and tops on covered faces, a search twice as long from another seed found one lower by over 0.1 eV for 29 (18%), by 1.12 eV at most, and only a higher one for 25. It found one for 1 of the 2 that had none.", "In 14 random cases with no spin in the narrower cells, VASP's r²SCAN+rVV10 gave the saddles' heights over their two ends within 0.008 eV of this program's on average (1.0% of their mean size), and 0.04 eV at worst."], "outcome": "The top is a saddle that was converged on DFT's forces, with a negative curvature along its mode. DFT relaxations from its two sides gave the structures before and after it. Those could stop at 0.05 eV/Å, so either may be a shelf and no true minimum.", "top_above_the_reactants_eV": {"covered": {"rev-vdW-DF2": 0.27, "r²SCAN+rVV10": 0.17, "optB88-vdW": 0.33, "RPBE": 1.19, "range": "1.02 eV, 208% of their mean size (0.16 eV without RPBE)"}, "clean": {"rev-vdW-DF2": 0.08, "r²SCAN+rVV10": 0.05, "optB88-vdW": 0.13, "RPBE": 0.24}}, "top_above_the_free_molecule_eV": {"covered": {"rev-vdW-DF2": -0.6, "r²SCAN+rVV10": -0.83, "optB88-vdW": -0.9, "RPBE": 2.53, "range": "3.43 eV, 282% of their mean size (0.30 eV without RPBE)", "signs": "differ, but only by RPBE's"}, "clean": {"rev-vdW-DF2": -1.17, "r²SCAN+rVV10": -1.33, "optB88-vdW": -1.23, "RPBE": 0.86}}, "rise_of_the_top_from_the_clean_face_eV": {"rev-vdW-DF2": 0.56, "r²SCAN+rVV10": 0.5, "optB88-vdW": 0.33, "RPBE": 1.67, "range": "1.34 eV, 175% of their mean size (0.23 eV without RPBE)", "signs": "agree"}, "rates": {"about": "By transition-state theory, at kT/h over the highest in free energy of the top and the two sides, with no tunnelling, diffusion or count of equivalent paths. Where two fragments meet, a constant is per site, and is to be multiplied by both coverages. The adsorbate's atoms vibrate harmonically on a rigid slab, with imaginary modes and those under 50 cm⁻¹ raised to that, which understates the entropy of what is loosely bound. They leave out the layer's own vibrations and the entropy of its arrangements. The products apart have no energy here, so no rise to them is counted.", "°C": [200, 300, 400], "forward": {"rev-vdW-DF2_zero_point_change_to_the_top_eV": 0.0, "rev-vdW-DF2_prefactor_over_the_top_at_300_°C_per_s": "5.5e+10", "log10_rate_constant_per_s": {"rev-vdW-DF2": [7.9, 8.4, 8.7], "r²SCAN+rVV10": [8.9, 9.2, 9.4], "optB88-vdW": [7.3, 7.9, 8.3], "RPBE": [-2.0, 0.2, 1.8], "range": [10.9, 9.0, 7.6], "range_without_RPBE": [1.6, 1.3, 1.1]}}, "from_the_gas": {"about": "Of an ideal gas that is trapped at every collision, and then either leaves or takes this step, on 15 sites a nm². It assumes a free way to where the path begins, which may be a ready hole in the layer, so the real chance may be orders of magnitude lower.", "collisions_per_site_and_s_at_10_Pa": [5700.0, 5200.0, 4800.0], "log10_chance_per_collision_if_the_way_in_is_free": {"rev-vdW-DF2": [-1.9, -2.9, -3.5], "r²SCAN+rVV10": [-0.1, -1.0, -1.8], "optB88-vdW": [0.0, -0.4, -1.3], "RPBE": [-35.4, -30.5, -27.0], "range": [35.4, 30.1, 25.7], "range_without_RPBE": [1.9, 2.5, 2.2]}}}, "in_rev-vdW-DF2": {"apart": {"Al(CH3CH(CH2)CH3)3*": "it lies clear of the slab"}, "along_the_path": {"before": {"eV_against_the_top_on_the_structures_mesh": -0.09, "parting_Al1–C28_Å": 2.41, "bonded": "Al to 1 Al and 2 Ni; C to 1 Ni"}, "top": {"eV_against_the_top_on_the_structures_mesh": 0.0, "parting_Al1–C28_Å": 2.89, "bonded": "Al to 1 Al and 2 Ni; C to 1 Al and 1 Ni"}, "after": {"eV_against_the_top_on_the_structures_mesh": -0.42, "parting_Al1–C28_Å": 3.72, "bonded": "Al to 2 Al and 2 Ni; C to 1 Al"}}, "at_the_top": {"bonds_to_the_slab_Å": {"Al1–Ni(s)": [2.44, 2.72], "Al1–Al(s)": [2.99], "C28–Ni(s)": [2.11], "C28–Al(s)": [2.55]}, "own_bonds_Å": {"Al1–C2": 2.03, "C2–C5": 1.55, "C5–C7": 1.53, "C5–C11": 1.53, "Al1–C15": 2.04, "C15–C18": 1.55, "C18–C20": 1.53, "C18–C24": 1.53, "C28–C31": 1.54, "C31–C33": 1.53, "C31–C37": 1.52}, "bader_charge_e": 0.03, "bader_charges_e": {"Al1": 1.94, "C2": -0.65, "C5": 0.08, "C7": 0.02, "C11": 0.03, "C15": -0.66, "C18": 0.09, "C20": 0.02, "C24": 0.02, "C28": -0.33, "C31": 0.07, "C33": 0.01, "C37": 0.02}, "work_function_eV": {"the_layer_alone": 3.62, "with_it": 3.64}, "wavenumbers_cm-1": "66i 55 64 71 76 80 89 90 93 104 113 116 139 141 148 164 169 223 244 258 264 272 296 304 312 326 344 354 363 376 400 421 430 513 550 559 581 604 624 803 807 810 892 896 906 928 928 933 934 943 946 1000 1004 1019 1031 1051 1070 1123 1132 1148 1152 1160 1172 1181 1183 1189 1279 1282 1297 1298 1304 1334 1335 1339 1344 1354 1358 1363 1371 1386 1386 1420 1427 1430 1433 1437 1439 1440 1443 1447 1449 1455 1458 2760 2803 2834 2873 2875 2900 2908 2911 2915 2925 2929 2930 2933 2953 2971 2973 2976 2985 2987 2989 2990 2996 2999 3000 3014 3025 3027", "to_the_nearest_spectators_Å": ["H21–H(l) 2.02", "H25–H(l) 2.07"], "structure_Å": "Al1 0.00 0.00 2.01; C2 -0.58 1.59 3.14; H3 0.27 2.31 3.14; H4 -1.37 2.10 2.56; C5 -1.06 1.33 4.60; H6 -1.19 0.25 4.75; C7 -0.04 1.83 5.62; H8 -0.32 1.55 6.65; H9 0.97 1.44 5.43; H10 0.03 2.94 5.58; C11 -2.43 1.94 4.89; H12 -2.77 1.66 5.90; H13 -3.18 1.59 4.17; H14 -2.39 3.04 4.85; C15 0.69 -1.60 3.08; H16 -0.06 -2.38 2.87; H17 1.62 -1.96 2.60; C18 0.91 -1.50 4.61; H19 0.13 -0.88 5.05; C20 0.82 -2.85 5.33; H21 1.65 -3.52 5.05; H22 0.87 -2.72 6.42; H23 -0.13 -3.37 5.10; C24 2.26 -0.85 4.93; H25 3.08 -1.50 4.59; H26 2.36 0.12 4.41; H27 2.38 -0.67 6.01; C28 -2.81 -0.66 1.98; H29 -3.45 0.26 1.99; H30 -2.06 -0.36 2.74; C31 -3.63 -1.80 2.63; H32 -4.19 -2.35 1.84; C33 -4.67 -1.23 3.59; H34 -5.30 -2.03 4.03; H35 -4.19 -0.68 4.42; H36 -5.34 -0.52 3.07; C37 -2.76 -2.82 3.34; H38 -2.04 -3.27 2.64; H39 -3.37 -3.63 3.77; H40 -2.18 -2.34 4.15; Al(s) 0.64 -1.86 -0.24; Ni(s) 0.60 0.58 -0.29; Ni(s) -1.77 -0.92 0.16; Al(s) -4.05 -0.21 -0.21; H(l) 1.53 -4.72 3.43; H(l) 4.74 -0.47 3.91"}}, "notes": ["Al(CH3CH(CH2)CH3)3* is bound differently on the clean face (Al to 2 Al and 2 Ni; C to 1 Al), so the two faces' values are of unlike states.", "In RPBE the reactant lies above the free molecule at this structure, so barriers and rates from that state mean little there."], "doubts": ["The barrier to getting through the layer from the gas has no estimate here, and may be what limits this step.", "Some of these results are doubtful; see the notes after them."], "notes_on_the_results": {"doubts": ["In rev-vdW-DF2 3 of 5 starts of Al(CH3CH(CH2)CH3)3* on the clean face didn't stay as they were. The lowest of those became Al(CH3CH(CH2)CH3)2* + CH3CH(CH2)CH3*, 0.05 eV below the given state, which may be short-lived."]}, "run_times": ["a search for a fragment's layers with the learned potential PET-MAD (268 atoms): 5,467 s on 16 vCPUs (AMD EPYC).", "anneals by molecular dynamics, and relaxations with a learned potential, and not DFT (164 atoms): 91 s on one shared H100.", "relaxations with a learned potential, and not DFT (164 atoms): 1 s on one shared H100.", "rev-vdW-DF2 relaxation of a slab in our DFT code, 5 runs (164 atoms): 455 to 652 s each on 16 vCPUs (AMD EPYC).", "rev-vdW-DF2 single point on a slab in our DFT code, with a search for lower electronic states, 3 runs (164 atoms): 64 to 855 s each on 16 vCPUs (AMD EPYC, Intel Xeon).", "a search for a fragment's poses with the learned potential PET-MAD (152 atoms): 2,747 s on 16 vCPUs (AMD EPYC).", "a search for a step's saddles with the learned potential PET-MAD, 2 runs (152 to 204 atoms): 1,728 to 4,393 s each on 16 vCPUs (AMD EPYC, Intel Xeon).", "a search for a fragment's poses among spectators with the learned potential PET-MAD (204 atoms): 2,493 s on 16 vCPUs (AMD EPYC).", "rev-vdW-DF2 search for a saddle and its ends in our DFT code, with the learned potential PET-MAD choosing the steps (204 atoms): 3,856 s on 16 vCPUs (Intel Xeon).", "r²SCAN+rVV10 single point on a slab in our DFT code, with a search for lower electronic states (164 atoms): 257 s on 16 vCPUs (AMD EPYC).", "optB88-vdW single point on a slab in our DFT code, with a search for lower electronic states (164 atoms): 161 s on 16 vCPUs (Intel Xeon).", "RPBE single point on a slab in our DFT code, with a search for lower electronic states (164 atoms): 100 s on 16 vCPUs (Intel Xeon).", "rev-vdW-DF2 single point on a slab in our DFT code, with a search for lower electronic states (204 atoms): 304 s on 32 vCPUs (AMD EPYC).", "r²SCAN+rVV10 single point on a slab in our DFT code, with a search for lower electronic states (204 atoms): 152 s on 32 vCPUs (AMD EPYC).", "optB88-vdW single point on a slab in our DFT code, with a search for lower electronic states (204 atoms): 57 s on 32 vCPUs (AMD EPYC).", "RPBE single point on a slab in our DFT code, with a search for lower electronic states (204 atoms): 47 s on 32 vCPUs (AMD EPYC).", "rev-vdW-DF2 force constants of an adsorbate by finite differences in our DFT code, 7 runs (204 atoms): 951 to 3,118 s each on 16 vCPUs (AMD EPYC, Intel Xeon)."]}